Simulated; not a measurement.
{"formula": "MnPd", "space_group": "P4/mmm", "property": "core-level shift in X-ray photoemission", "of": {"line": "Mn 2p", "reference": "ferromagnetic MnP, in space group 62"}, "method": {"name": "r²SCAN without spin–orbit coupling, with a core electron lifted to the Fermi level on one atom in a supercell of 32 atoms, and the valence electrons relaxed (ΔSCF). Our own script subtracts the reference crystal's result", "program": "VASP 6.6.1", "known_error": "Our only tests on magnets were ten lines of Fe, Co, Ni, NiO, Co₃Sn₂S₂, CuBi₂O₄ and VN (to which r²SCAN gives moments), of which divalent Cu's lay 1.5 eV below the measured one, and the others from 0.7 below to 0.4 above, while in ionic oxides without moments most lines were about 1 eV too high."}, "notes": ["A positive shift is a higher binding energy than the reference's. The initial-state part is from the level's depth in the ground state, and the screening part is positive where the hole is screened less well than in the reference. Satellites, vibrations and surfaces are left out.", "The level's depth is from the crystal's own cell, and the screening part from two runs of the supercell with the same settings, with the hole and without. There the hole's atom is a species of its own, and the others may have softer PAW files.", "The reference was calculated at its measured structure.", "The remaining notes are on the crystal's structure and ground state.", "r²SCAN can give a metal moments that are too large, or that the real one lacks, and can choose the wrong order.", "r²SCAN's large moments on Mn made several metals' volumes over 5% too large in our tests."], "caution": "Some of these results are doubtful; see the notes after them.", "values": {"binding_energy_from_the_fermi_level_eV": 639.56, "binding_energy_shift_eV": 0.86, "initial_state_part_eV": 0.29, "screening_part_eV": 0.57, "counted_from": "the Fermi level", "reference_counted_from": "the Fermi level"}, "structure": {"cell": {"a": 2.847, "c": 3.626}, "sites": [["Mn", "1a", 0, 0, 0], ["Pd", "1d", 0.5, 0.5, 0.5]], "relaxed_in": "r²SCAN", "starting_structure": "a calculated one from the Materials Project"}, "ground_state": {"method": "r²SCAN", "program": "our DFT code", "energy_above_hull_meV_per_atom": 0, "magnetic_order": "antiferromagnetic"}, "notes_on_the_results": {"notes": ["The spins were started in the crystal's antiferromagnetic order. The calculated moment on Mn, if it is real, would split the line into a multiplet. That is left out, since the level is averaged over both spins, so a spectrum's tallest peak may lie elsewhere. The hole changes its atom's valence moment from 4.1 to 3.0 μB. A real line then has satellites, and this is the energy of its best screened part.", "In the reference, the hole changes its atom's moment from 1.9 to 0.3 μB, which is part of the screening there.", "The remaining notes are on the crystal's structure and ground state.", "The crystal's relaxation began in space group Pm-3m with 2 atoms in the primitive cell, and didn't keep that symmetry.", "Against the structure on which the magnetic orders were first compared, the lowest one's relaxation strains the crystal by up to 15.3%."]}, "run_times": {"this_property": ["VASP, r²SCAN ground state with its core levels, 2 runs (spin-polarised): 4.0 min (4 atoms, 3,528 k-points) and 4.5 min (8 atoms, 896 k-points) on 16 vCPUs.", "VASP, r²SCAN ΔSCF core-level binding energy from a ground state and a core-hole run, 2 runs (32 atoms, spin-polarised): 20 min (75 k-points) and 39 min (4×4×4 k-mesh) on 16 vCPUs.", "Together these used 18 vCPU-hours.", "Its runs, timed or not, include those on its reference."]}}